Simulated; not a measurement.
{"formula": "NbN", "space_group": "P6_3/mmc", "property": "electric field gradients and quadrupole couplings", "method": {"name": "r²SCAN", "program": "dft", "known_error": "In our tests on 74 crystals, 83 quadrupole couplings of various elements lay typically 10% from the measured ones, and within 25% four times in five, though small ones can be far off."}, "notes": ["The gradients are for atoms at rest. Vzz is the tensor's principal value of largest size. A coupling is the size of eQVzz/h, for the isotope's tabulated quadrupole moment Q (Stone, IAEA, INDC(NDS)-0833, 2021). A site's number counts its element's sites in the structure's order."], "caution": "Some of these results are doubtful; see the notes after them.", "structure": {"cell": {"a": 3.047, "c": 10.811}, "sites": [["Nb", "4f", "1/3", "2/3", 0.6203], ["N", "2a", 0, 0, 0], ["N", "2c", "1/3", "2/3", 0.25]], "relaxed_in": "r²SCAN", "starting_structure": "a calculated one from the Materials Project"}, "values": {"sites": {"Nb": {"Vzz_1e21_V_per_m2": -3.82, "asymmetry": 0.0, "Vzz_axis": "along c", "isotope": "93Nb", "quadrupole_coupling_size_MHz": 29.6, "highest_NQR_line_MHz": 4.93}, "N1": {"Vzz_1e21_V_per_m2": -0.16, "asymmetry": 0.0, "isotope": "14N", "quadrupole_coupling_size_MHz": 0.077, "highest_NQR_line_MHz": 0.058}, "N2": {"Vzz_1e21_V_per_m2": 0.59, "asymmetry": 0.0, "isotope": "14N", "quadrupole_coupling_size_MHz": 0.293, "highest_NQR_line_MHz": 0.219}}}, "ground_state": {"method": "r²SCAN", "program": "dft", "energy_above_hull_meV_per_atom": 246, "magnetic_order": "none"}, "notes_on_the_results": {"notes": ["By Löwdin's projections, Nb's d orbitals hold 3.91 electrons, and dxy + dx²−y² − (dxz + dyz)/2 − dz² is −0.04, with z along the axis of Vzz. These counts move charge from anions to cations, so they compare only between sites with like neighbours, and to about 0.03 electron. A positive imbalance makes Vzz more positive, but uneven p orbitals, which aren't counted, often outweigh it.", "At N1 and N2, a coarser mesh of k-points may change the gradient by up to a quarter, or by 0.04 × 10²¹ V/m² where it is small.", "The remaining notes are on the crystal's structure and ground state.", "The crystal lies 246 meV per atom above another structure of this formula, one built by analogy with a form of TaN, in space group P-62m.", "Another structure of this formula, one from the Materials Project in space group P-6m2, lies 240 meV per atom below the crystal."]}, "run_times": {"this_property": ["r²SCAN single point with electric field gradients (8 atoms, 5,832 k-points): 6 s on 16 vCPUs (AMD EPYC).", "r²SCAN single point with electric field gradients (8 atoms, 2,646 k-points): 26 s on 4 vCPUs (Intel Xeon).", "r²SCAN single point (8 atoms, 1,280 k-points): 7 s on 4 vCPUs (AMD EPYC).", "Together these used 3.8 vCPU-minutes."]}}